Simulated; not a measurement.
{"formula": "V6CrFe", "space_group": "Cmmm", "property": "magnetocrystalline anisotropy and orbital moments", "method": {"name": "r²SCAN with spin–orbit coupling, in the projected form, by second variation, summed by tetrahedra, without the spins' canting", "program": "dft", "known_error": "On 20 ferromagnetic metals in our tests, given their measured structures and orders, it had the measured easy direction for 16 and the anisotropy constant within a factor of two for 10, but another order can reverse its sign. r²SCAN has no unique form for spins that can tilt. On 60 random magnets with small cells, in the DFT code but with smearing, older PAW data and coarser k-meshes, the spin–orbit part in its multicollinear form, which we trust less, differed from the projected form's by a median of 21%, and had the other sign for 6."}, "notes": ["In the calculated order, spins are opposed in all of the Cr–V1 pairs at 2.50 Å and in all of the Fe–V1 pairs at 2.50 Å. An element's sites are numbered as they come in the structure. The real crystal's pattern can be another.", "The anisotropy is for 0 K, and includes the dipolar energy. We haven't tested the orbital moments against measurements.", "The remaining notes are on the crystal's structure and ground state.", "r²SCAN can give a metal moments that are too large, or that the real one lacks, and can choose the wrong order."], "structure": {"cell": {"a": 5.859, "b": 8.082, "c": 4.293}, "sites": [["V", "4e", 0.25, 0.25, 0], ["V", "4h", 0.2503, 0, 0.5], ["V", "4j", 0, 0.2481, 0.5], ["Cr", "2a", 0, 0, 0], ["Fe", "2b", 0.5, 0, 0]], "relaxed_in": "r²SCAN", "starting_structure": "a calculated one from the Alexandria database"}, "values": {"anisotropy_constant_MJ_per_m3": 0.045, "anisotropy_energy_meV_per_magnetic_atom": 0.0072, "easy_axis": "c", "hard_axis": "b", "direction_is_clear_of_the_k_point_error": true, "orbital_moments_μB": {"spins along c": {"V1": -0.016, "Cr": -0.006, "Fe": 0.033}, "spins along a": {"V1": -0.014, "Cr": -0.01, "Fe": 0.034}}}, "ground_state": {"method": "r²SCAN", "program": "dft", "energy_above_hull_meV_per_atom": null, "magnetic_order": "antiferromagnetic"}, "notes_on_the_results": {"notes": ["Spin–orbit coupling is added to the collinear state by second variation. In r²SCAN the spin moments within atomic spheres are V1 ±0.90, Cr ±1.42, Fe ±1.64 μB. The magnetic atoms are taken to be those of V1, Cr and Fe.", "The easiest direction is c. Spins along a cost 0.0072 meV per magnetic atom more, and along b, the hardest, 0.0491. The barrier between the first two is K = 0.045 MJ/m³, to within about 0.004 from the k-points and how they are summed.", "In meV per magnetic atom, the energy along a less that along c is made of +0.0051 from spin–orbit coupling in second variation with smearing, +0.0011 from removing the smearing and +0.0009 from the dipolar fields between the atoms (without a sample's shape). Half the change in each element's spin–orbit energy is V +0.0045, Cr +0.0063, Fe −0.0058. That splits what two elements cause together equally between them, and would add up to the first part if second order were exact.", "Orbital moments are means over a site's atoms, projected on orthogonalised (Löwdin) atomic orbitals, in second variation, and positive where parallel to the atom's spin.", "The dipolar part is summed over the spin density of the run without spin–orbit coupling. It leaves out each atom's field on itself, taking an atom to be all the points that lie nearest to it. With touching spheres as the atoms, it would be +0.0014 meV per magnetic atom, in place of +0.0009.", "In its projected form, r²SCAN sees the spin density only along the direction that is being tested, so a tilt of the spins away from that direction has no exchange field. Symmetry lets the spins cant when they lie along some of these directions. The projected form leaves out the energy of that canting, which can exceed the whole anisotropy, and reverse its sign.", "The finest k-mesh has 2,048 points. The directions' energies are summed on it by tetrahedra, which have no smearing but converge more slowly with the k-mesh. The density, the spin and orbital moments and the elements' shares have a Gaussian smearing of 0.1 eV. The PAW data and the cutoff, of 561 eV, are the defaults of the DFT code.", "The remaining notes are on the crystal's structure and ground state.", "The energy above the hull isn't given."]}, "run_times": {"this_property": ["r²SCAN single point (16 atoms, 256 k-points, spin-polarised): 35 s on 8 vCPUs (Intel Xeon).", "NumPy and SciPy, dipolar sum over the spin density: 4 s on 8 vCPUs (Intel Xeon).", "r²SCAN single point with force-theorem magnetic anisotropy, continued from the converged state (16 atoms, 256 k-points, 2,048-point k-mesh for the non-self-consistent bands, spin-polarised): 3.9 min on 8 vCPUs (Intel Xeon).", "Together these used 37 vCPU-minutes."]}}